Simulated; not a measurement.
{"formula": "Eu7H12Cl2", "space_group": "P-6", "property": "band gap", "method": {"name": "HSE06, without phonons or spin–orbit coupling", "program": "our DFT code", "known_error": "In our tests on three rock-salt chalcogenides of divalent europium, HSE06's gap was 1 to 1.5 eV narrower than the measured one, and we have no test on its other compounds."}, "notes": ["With divalent europium this gap depends on the code: VASP's is usually about 0.3 eV narrower than our DFT code's.", "HSE06's band edges were sought on its k-mesh, at points where the ground state's bands lie at or near their edges, and where its own levels pointed to a narrower gap. So a place that symmetry doesn't fix is usually taken from those bands, and is only rough.", "HSE06 with spin–orbit coupling isn't set up here for magnets.", "Coordinates of k are in the reciprocal axes of the conventional cell.", "The remaining notes are on the crystal's structure and ground state.", "r²SCAN can make the volume of a compound of divalent Eu 5% too small.", "r²SCAN puts europium's filled 4f states too high, so the real gap may be much wider than r²SCAN's.", "r²SCAN can choose the wrong magnetic order, or give one to a crystal that really has none."], "structure": {"cell": {"a": 9.683, "c": 3.821}, "sites": [["Eu", "1a", 0, 0, 0], ["Eu", "3j", 0.4097, 0.1094, 0], ["Eu", "3k", 0.1161, 0.7161, 0.5], ["H", "3j", 0.1203, 0.2768, 0], ["H", "3j", 0.4268, 0.3693, 0], ["H", "3k", 0.0492, 0.4376, 0.5], ["H", "3k", 0.2163, 0.1131, 0.5], ["Cl", "1c", "1/3", "2/3", 0], ["Cl", "1f", "2/3", "1/3", 0.5]], "relaxed_in": "r²SCAN", "starting_structure": "a guess, made by putting other elements into another crystal's structure, and relaxing or resizing it with learned potentials"}, "values": {"band_gap_eV": 2.33, "gap_type": "direct", "valence_top_at": "near k = (0.16, 0.16, 0)", "conduction_bottom_at": "near k = (0.16, 0.16, 0)", "least_direct_gap_eV": 2.33, "band_gap_with_spin_orbit_eV": null}, "ground_state": {"method": "r²SCAN", "program": "our DFT code", "energy_above_hull_meV_per_atom": 0, "band_gap_eV": 0.7, "magnetic_order": "ferromagnetic"}, "notes_on_the_results": {"notes": ["Both edges belong to the majority spin.", "The valence bands are as high at M, to within 0.01 eV."]}, "run_times": {"this_property": ["Our DFT code, HSE06 single point with band energies (21 atoms, 54 k-points, bands at 7 k-points, spin-polarised): 89 s on 16 vCPUs (AMD EPYC)."]}}